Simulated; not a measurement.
{"material": "amorphous Si₀.₉Ti₀.₁O₁.₇₁N₀.₁₉ on 4H-SiC", "family": "amorphous insulators on GaN and silicon carbide", "design": {"channel": "4H-SiC", "host": "Si", "guest": "Ti", "share": 0.1, "nitrogen": 0.1}, "what": "one periodic stack of amorphous Si₀.₉Ti₀.₁O₁.₇₁N₀.₁₉ and 4H-SiC(0001), with two interfaces", "formula": "Ti4C120H24N8O76Si154", "method": "Quenched from the melt with the learned potential PET-MAD, and partly relaxed in r²SCAN with the channel's inner planes held. The barriers use this stack's line-up, HSE06 edges for the channel, and dielectric-dependent PBE0 edges for the vibrating glass. The channel is two mirrored halves, whose backs are capped with hydrogen and face each other across a gap.", "check_against_measurements": {"summary": "Barriers for holes were compared with 18 photoemission values from three groups, mostly of simple oxides on GaN. A change of insulator within one group's values was 0.63 eV off, against 1.03 eV for predicting no change, but among the metal oxides alone it was hardly better than predicting no change. Barriers for electrons failed the same check (1.6 eV off, no better than no change), and oxynitrides, the interface's own dipole and the other properties are unchecked.", "properties": {"barrier for holes": {"bar": "missed, with an error in a change of 0.63 eV, where 0.5 was allowed and predicting no change gives 1.03", "least_change_taken_as_resolved": "0.65 eV"}}, "failed": {"barrier for electrons": "an error in a change of 1.63 eV, against a bar of 0.50 and 1.60 for predicting no change"}}, "caveats": ["The hybrid's gaps of these glasses can miss those of real films by about 2 eV either way. Silica's is 9.9 eV against a measured 8.9 (Afanas'ev and Stesmans, 2000), and MgO's barriers on GaN are 2.3 eV for holes and 0.1 for electrons, against a measured 1.2 and 2.8 (Supardan and colleagues, 2019)."], "caution": "Some of these results are doubtful; see the notes after them.", "against_photoemission": "This very pair wasn't compared. In the check's SiO₂ on 4H-SiC, the insulator's conduction edge over the channel's valence edge is 0.13 eV above one group's measured value, and the barrier for holes is 0.88 eV above one group's measured value. Nitrogen moves the valence edge, and this design may miss by another amount.", "quench_ps": 13.8, "barriers_ev": {"electrons": 1.863, "holes": 2.415}, "r2scan_gap_at_one_k_point_ev": 2.407, "largest_force_left_ev_angstrom": 0.057, "structure_from_learned_potential": {"lattice_angstrom": [[9.228, 5.328, 0.0], [-9.228, 5.328, 0.0], [0.0, 0.0, 46.473]], "sites_fractional": [["Si", 0.9982, 0.5, 0.5889], ["Si", 0.1624, 0.8361, 0.5915], ["Si", 0.9989, 0.0014, 0.5877], ["Si", 0.1623, 0.3347, 0.5876], ["Si", 0.3316, 0.6748, 0.5923], ["Si", 0.3308, 0.1713, 0.5909], ["Si", 0.4929, 0.4972, 0.5909], ["Si", 0.6676, 0.8301, 0.5904], ["Si", 0.5088, 0.0054, 0.5914], ["Si", 0.6665, 0.3382, 0.5886], ["Si", 0.8351, 0.6689, 0.5873], ["Si", 0.8317, 0.1677, 0.5887], ["C", 0.1647, 0.6698, 0.5771], ["C", 0.336, 0.0029, 0.5792], ["C", 0.1661, 0.1688, 0.5757], ["C", 0.3312, 0.5051, 0.5773], ["C", 0.5021, 0.8358, 0.5776], ["C", 0.4974, 0.3344, 0.5764], ["C", 0.6625, 0.6626, 0.5766], ["C", 0.8303, 0.9995, 0.5761], ["C", 0.6668, 0.1706, 0.576], ["C", 0.8335, 0.5013, 0.5754], ["C", 0.0011, 0.8365, 0.5744], ["C", 0.9967, 0.3336, 0.5746], ["Si", 0.1665, 0.6674, 0.5361], ["Si", 0.334, 0.0005, 0.5367], ["Si", 0.1668, 0.1669, 0.5352], ["Si", 0.3333, 0.5018, 0.536], ["Si", 0.5002, 0.8337, 0.5362], ["Si", 0.4992, 0.3334, 0.5356], ["Si", 0.6652, 0.6657, 0.5357], ["Si", 0.8324, 0.9996, 0.5354], ["Si", 0.6663, 0.167, 0.5354], ["Si", 0.8337, 0.5001, 0.535], ["Si", 0.0008, 0.8338, 0.5348], ["Si", 0.9992, 0.3333, 0.5347], ["C", 0.1667, 0.5, 0.5221], ["C", 0.3333, 0.8333, 0.5221], ["C", 0.1667, 1.0, 0.5221], ["C", 0.3333, 0.3333, 0.5221], ["C", 0.5, 0.6667, 0.5221], ["C", 0.5, 0.1667, 0.5221], ["C", 0.6667, 0.5, 0.5221], ["C", 0.8333, 0.8333, 0.5221], ["C", 0.6667, 1.0, 0.5221], ["C", 0.8333, 0.3333, 0.5221], ["C", 0.0, 0.6667, 0.5221], ["C", 0.0, 0.1667, 0.5221], ["Si", 0.1667, 0.5, 0.4813], ["Si", 0.3333, 0.8333, 0.4813], ["Si", 0.1667, 1.0, 0.4813], ["Si", 0.3333, 0.3333, 0.4813], ["Si", 0.5, 0.6667, 0.4813], ["Si", 0.5, 0.1667, 0.4813], ["Si", 0.6667, 0.5, 0.4813], ["Si", 0.8333, 0.8333, 0.4813], ["Si", 0.6667, 1.0, 0.4813], ["Si", 0.8333, 0.3333, 0.4813], ["Si", 0.0, 0.6667, 0.4813], ["Si", 0.0, 0.1667, 0.4813], ["C", 0.1667, 0.6667, 0.4678], ["C", 0.3333, 0.0, 0.4678], ["C", 0.1667, 0.1667, 0.4678], ["C", 0.3333, 0.5, 0.4678], ["C", 0.5, 0.8333, 0.4678], ["C", 0.5, 0.3333, 0.4678], ["C", 0.6667, 0.6667, 0.4678], ["C", 0.8333, 0.0, 0.4678], ["C", 0.6667, 0.1667, 0.4678], ["C", 0.8333, 0.5, 0.4678], ["C", 0.0, 0.8333, 0.4678], ["C", 0.0, 0.3333, 0.4678], ["Si", 0.1667, 0.6667, 0.4271], ["Si", 0.3333, 0.0, 0.4271], ["Si", 0.1667, 0.1667, 0.4271], ["Si", 0.3333, 0.5, 0.4271], ["Si", 0.5, 0.8333, 0.4271], ["Si", 0.5, 0.3333, 0.4271], ["Si", 0.6667, 0.6667, 0.4271], ["Si", 0.8333, 0.0, 0.4271], ["Si", 0.6667, 0.1667, 0.4271], ["Si", 0.8333, 0.5, 0.4271], ["Si", 0.0, 0.8333, 0.4271], ["Si", 0.0, 0.3333, 0.4271], ["C", 1.0, 0.5, 0.4137], ["C", 0.1667, 0.8333, 0.4137], ["C", 0.0, 0.0, 0.4137], ["C", 0.1667, 0.3333, 0.4137], ["C", 0.3333, 0.6667, 0.4137], ["C", 0.3333, 0.1667, 0.4137], ["C", 0.5, 0.5, 0.4137], ["C", 0.6667, 0.8333, 0.4137], ["C", 0.5, 1.0, 0.4137], ["C", 0.6667, 0.3333, 0.4137], ["C", 0.8333, 0.6667, 0.4137], ["C", 0.8333, 0.1667, 0.4137], ["Si", 1.0, 0.5, 0.373], ["Si", 0.1667, 0.8333, 0.373], ["Si", 0.0, 0.0, 0.373], ["Si", 0.1667, 0.3333, 0.373], ["Si", 0.3333, 0.6667, 0.373], ["Si", 0.3333, 0.1667, 0.373], ["Si", 0.5, 0.5, 0.373], ["Si", 0.6667, 0.8333, 0.373], ["Si", 0.5, 1.0, 0.373], ["Si", 0.6667, 0.3333, 0.373], ["Si", 0.8333, 0.6667, 0.373], ["Si", 0.8333, 0.1667, 0.373], ["C", 0.1667, 0.6667, 0.3594], ["C", 0.3333, 0.0, 0.3594], ["C", 0.1667, 0.1667, 0.3594], ["C", 0.3333, 0.5, 0.3594], ["C", 0.5, 0.8333, 0.3594], ["C", 0.5, 0.3333, 0.3594], ["C", 0.6667, 0.6667, 0.3594], ["C", 0.8333, 0.0, 0.3594], ["C", 0.6667, 0.1667, 0.3594], ["C", 0.8333, 0.5, 0.3594], ["C", 0.0, 0.8333, 0.3594], ["C", 0.0, 0.3333, 0.3594], ["H", 0.1667, 0.6667, 0.3364], ["H", 0.3333, 0.0, 0.3364], ["H", 0.1667, 0.1667, 0.3364], ["H", 0.3333, 0.5, 0.3364], ["H", 0.5, 0.8333, 0.3364], ["H", 0.5, 0.3333, 0.3364], ["H", 0.6667, 0.6667, 0.3364], ["H", 0.8333, 0.0, 0.3364], ["H", 0.6667, 0.1667, 0.3364], ["H", 0.8333, 0.5, 0.3364], ["H", 0.0, 0.8333, 0.3364], ["H", 0.0, 0.3333, 0.3364], ["Si", 0.0013, 0.5041, 0.0017], ["Si", 0.169, 0.8371, 0.0008], ["Si", 0.9958, 0.9995, 0.9986], ["Si", 0.1727, 0.3433, 0.0002], ["Si", 0.3302, 0.6684, 0.0016], ["Si", 0.3294, 0.1682, 0.9955], ["Si", 0.5004, 0.5072, 0.0015], ["Si", 0.6684, 0.8329, 0.9998], ["Si", 0.4999, 0.0039, 0.9998], ["Si", 0.672, 0.3397, 0.9991], ["Si", 0.8365, 0.6673, 0.0015], ["Si", 0.8432, 0.1706, 0.9984], ["C", 0.1661, 0.6706, 0.0147], ["C", 0.3346, 0.0069, 0.0133], ["C", 0.1658, 0.1689, 0.0112], ["C", 0.3353, 0.5049, 0.0154], ["C", 0.5017, 0.8363, 0.0126], ["C", 0.4986, 0.3342, 0.0107], ["C", 0.6701, 0.6693, 0.0142], ["C", 0.8324, 0.0008, 0.0132], ["C", 0.6719, 0.1702, 0.0112], ["C", 0.8338, 0.5013, 0.0153], ["C", 0.0014, 0.8372, 0.0131], ["C", 0.0032, 0.3372, 0.0135], ["Si", 0.1664, 0.6674, 0.0548], ["Si", 0.3335, 0.0021, 0.0539], ["Si", 0.1669, 0.1667, 0.0532], ["Si", 0.3334, 0.5006, 0.055], ["Si", 0.5005, 0.834, 0.0539], ["Si", 0.4991, 0.3325, 0.0532], ["Si", 0.6673, 0.6672, 0.0546], ["Si", 0.8331, 0.0002, 0.0539], ["Si", 0.668, 0.1674, 0.0533], ["Si", 0.8331, 0.4999, 0.0549], ["Si", 0.0003, 0.8343, 0.0541], ["Si", 0.0004, 0.3337, 0.0542], ["C", 0.1667, 0.5, 0.0676], ["C", 0.3333, 0.8333, 0.0676], ["C", 0.1667, 1.0, 0.0676], ["C", 0.3333, 0.3333, 0.0676], ["C", 0.5, 0.6667, 0.0676], ["C", 0.5, 0.1667, 0.0676], ["C", 0.6667, 0.5, 0.0676], ["C", 0.8333, 0.8333, 0.0676], ["C", 0.6667, 1.0, 0.0676], ["C", 0.8333, 0.3333, 0.0676], ["C", 0.0, 0.6667, 0.0676], ["C", 0.0, 0.1667, 0.0676], ["Si", 0.1667, 0.5, 0.1084], ["Si", 0.3333, 0.8333, 0.1084], ["Si", 0.1667, 1.0, 0.1084], ["Si", 0.3333, 0.3333, 0.1084], ["Si", 0.5, 0.6667, 0.1084], ["Si", 0.5, 0.1667, 0.1084], ["Si", 0.6667, 0.5, 0.1084], ["Si", 0.8333, 0.8333, 0.1084], ["Si", 0.6667, 1.0, 0.1084], ["Si", 0.8333, 0.3333, 0.1084], ["Si", 0.0, 0.6667, 0.1084], ["Si", 0.0, 0.1667, 0.1084], ["C", 0.1667, 0.6667, 0.1219], ["C", 0.3333, 0.0, 0.1219], ["C", 0.1667, 0.1667, 0.1219], ["C", 0.3333, 0.5, 0.1219], ["C", 0.5, 0.8333, 0.1219], ["C", 0.5, 0.3333, 0.1219], ["C", 0.6667, 0.6667, 0.1219], ["C", 0.8333, 0.0, 0.1219], ["C", 0.6667, 0.1667, 0.1219], ["C", 0.8333, 0.5, 0.1219], ["C", 0.0, 0.8333, 0.1219], ["C", 0.0, 0.3333, 0.1219], ["Si", 0.1667, 0.6667, 0.1625], ["Si", 0.3333, 0.0, 0.1625], ["Si", 0.1667, 0.1667, 0.1625], ["Si", 0.3333, 0.5, 0.1625], ["Si", 0.5, 0.8333, 0.1625], ["Si", 0.5, 0.3333, 0.1625], ["Si", 0.6667, 0.6667, 0.1625], ["Si", 0.8333, 0.0, 0.1625], ["Si", 0.6667, 0.1667, 0.1625], ["Si", 0.8333, 0.5, 0.1625], ["Si", 0.0, 0.8333, 0.1625], ["Si", 0.0, 0.3333, 0.1625], ["C", 1.0, 0.5, 0.176], ["C", 0.1667, 0.8333, 0.176], ["C", 0.0, 0.0, 0.176], ["C", 0.1667, 0.3333, 0.176], ["C", 0.3333, 0.6667, 0.176], ["C", 0.3333, 0.1667, 0.176], ["C", 0.5, 0.5, 0.176], ["C", 0.6667, 0.8333, 0.176], ["C", 0.5, 1.0, 0.176], ["C", 0.6667, 0.3333, 0.176], ["C", 0.8333, 0.6667, 0.176], ["C", 0.8333, 0.1667, 0.176], ["Si", 1.0, 0.5, 0.2167], ["Si", 0.1667, 0.8333, 0.2167], ["Si", 0.0, 0.0, 0.2167], ["Si", 0.1667, 0.3333, 0.2167], ["Si", 0.3333, 0.6667, 0.2167], ["Si", 0.3333, 0.1667, 0.2167], ["Si", 0.5, 0.5, 0.2167], ["Si", 0.6667, 0.8333, 0.2167], ["Si", 0.5, 1.0, 0.2167], ["Si", 0.6667, 0.3333, 0.2167], ["Si", 0.8333, 0.6667, 0.2167], ["Si", 0.8333, 0.1667, 0.2167], ["C", 0.1667, 0.6667, 0.2303], ["C", 0.3333, 0.0, 0.2303], ["C", 0.1667, 0.1667, 0.2303], ["C", 0.3333, 0.5, 0.2303], ["C", 0.5, 0.8333, 0.2303], ["C", 0.5, 0.3333, 0.2303], ["C", 0.6667, 0.6667, 0.2303], ["C", 0.8333, 0.0, 0.2303], ["C", 0.6667, 0.1667, 0.2303], ["C", 0.8333, 0.5, 0.2303], ["C", 0.0, 0.8333, 0.2303], ["C", 0.0, 0.3333, 0.2303], ["H", 0.1667, 0.6667, 0.2533], ["H", 0.3333, 0.0, 0.2533], ["H", 0.1667, 0.1667, 0.2533], ["H", 0.3333, 0.5, 0.2533], ["H", 0.5, 0.8333, 0.2533], ["H", 0.5, 0.3333, 0.2533], ["H", 0.6667, 0.6667, 0.2533], ["H", 0.8333, 0.0, 0.2533], ["H", 0.6667, 0.1667, 0.2533], ["H", 0.8333, 0.5, 0.2533], ["H", 0.0, 0.8333, 0.2533], ["H", 0.0, 0.3333, 0.2533], ["N", 0.1414, 0.8407, 0.6286], ["Si", 0.7244, 0.833, 0.6591], ["O", 0.3263, 0.9351, 0.918], ["O", 0.1022, 0.1865, 0.926], ["O", 0.0024, 0.3431, 0.7676], ["O", 0.3501, 0.7567, 0.8818], ["O", 0.7963, 0.4034, 0.7828], ["O", 0.9925, 0.473, 0.6243], ["O", 0.1707, 0.3879, 0.7202], ["O", 0.4785, 0.0055, 0.9648], ["O", 0.5958, 0.9449, 0.8266], ["O", 0.4639, 0.6685, 0.9245], ["O", 0.4784, 0.8094, 0.7775], ["Si", 0.2657, 0.2095, 0.9257], ["O", 0.8753, 0.99, 0.8229], ["Si", 0.9443, 0.0979, 0.9419], ["O", 0.2342, 0.7979, 0.7897], ["O", 0.677, 0.8167, 0.6254], ["Si", 0.3313, 0.1634, 0.7535], ["O", 0.2318, 0.5971, 0.7559], ["O", 0.3827, 0.3854, 0.9183], ["Ti", 0.2884, 0.5282, 0.94], ["O", 0.5617, 0.5325, 0.8711], ["O", 0.5472, 0.021, 0.6266], ["Si", 0.1012, 0.4532, 0.7425], ["Si", 0.3196, 0.7672, 0.764], ["Si", 0.6559, 0.3477, 0.6579], ["O", 0.3158, 0.4128, 0.8127], ["O", 0.4681, 0.4756, 0.6262], ["O", 0.602, 0.3509, 0.9012], ["O", 0.8168, 0.6515, 0.7179], ["Si", 0.548, 0.4685, 0.903], ["Si", 0.14, 0.8736, 0.7839], ["O", 0.319, 0.6775, 0.821], ["Si", 0.3509, 0.5514, 0.8325], ["O", 0.7801, 0.507, 0.673], ["O", 0.7946, 0.1677, 0.8031], ["Si", 0.0725, 0.0324, 0.7198], ["O", 0.339, 0.9807, 0.8635], ["Si", 0.9828, 0.8376, 0.6371], ["N", 0.3168, 0.1422, 0.9562], ["Si", 0.2153, 0.5955, 0.8804], ["O", 0.8774, 0.1726, 0.9636], ["Si", 0.9543, 0.5169, 0.8427], ["O", 0.2666, 0.4962, 0.8628], ["O", 0.0387, 0.1238, 0.6959], ["Ti", 0.4319, 0.334, 0.8105], ["Si", 0.2574, 0.0754, 0.8635], ["O", 0.3438, 0.1973, 0.8389], ["Si", 0.3204, 0.9658, 0.7113], ["N", 0.6304, 0.4833, 0.818], ["Si", 0.7473, 0.0961, 0.8942], ["O", 0.3086, 0.6597, 0.9671], ["O", 0.9729, 0.9918, 0.9634], ["Si", 0.7781, 0.6616, 0.6849], ["O", 0.5046, 0.3285, 0.668], ["O", 0.8061, 0.1179, 0.8614], ["O", 0.5737, 0.0002, 0.8931], ["O", 0.7841, 0.6525, 0.7729], ["Si", 0.3281, 0.9836, 0.9503], ["O", 0.9887, 0.5099, 0.9667], ["O", 0.8132, 0.7494, 0.8473], ["O", 0.2711, 0.3355, 0.6709], ["Si", 0.6894, 0.0914, 0.6484], ["Si", 0.9504, 0.8992, 0.8344], ["O", 0.1376, 0.3277, 0.6225], ["Si", 0.78, 0.5358, 0.7968], ["O", 0.1063, 0.6596, 0.6766], ["O", 0.1889, 0.1621, 0.7406], ["N", 0.8396, 0.1792, 0.6261], ["O", 0.9866, 0.4126, 0.8224], ["O", 0.324, 0.1944, 0.6259], ["Si", 0.8955, 0.333, 0.7933], ["O", 0.8677, 0.52, 0.9184], ["O", 0.4962, 0.5347, 0.967], ["Si", 0.9986, 0.33, 0.6368], ["O", 0.7887, 0.2543, 0.9063], ["Si", 0.4009, 0.9215, 0.8888], ["O", 0.9184, 0.6074, 0.8192], ["O", 0.9874, 0.4808, 0.7232], ["O", 0.6708, 0.3533, 0.6236], ["O", 0.9222, 0.9141, 0.7367], ["Ti", 0.2649, 0.7974, 0.6542], ["Si", 0.8507, 0.5147, 0.9527], ["O", 0.7022, 0.3689, 0.9642], ["O", 0.1855, 0.8503, 0.9658], ["O", 0.2619, 0.039, 0.778], ["O", 0.0302, 0.8772, 0.8069], ["O", 0.6929, 0.2237, 0.6685], ["Si", 0.8879, 0.751, 0.7464], ["O", 0.9932, 0.9836, 0.6227], ["Si", 0.5878, 0.6709, 0.9445], ["O", 0.3292, 0.8572, 0.7354], ["Ti", 0.9673, 0.491, 0.6856], ["O", 0.8133, 0.43, 0.8635], ["O", 0.7049, 0.9715, 0.6683], ["O", 0.1947, 0.3708, 0.9658], ["Si", 0.6472, 0.6176, 0.8417], ["O", 0.855, 0.685, 0.6219], ["O", 0.6726, 0.816, 0.9641], ["O", 0.4394, 0.3051, 0.7719], ["Si", 0.3823, 0.3339, 0.6477], ["O", 0.8434, 0.653, 0.9663], ["N", 0.5363, 0.673, 0.8285], ["Si", 0.4915, 0.7894, 0.8122], ["O", 0.6615, 0.6061, 0.9229], ["O", 0.045, 0.7801, 0.7562], ["Si", 0.7687, 0.3877, 0.8967], ["O", 0.2751, 0.1371, 0.8959], ["O", 0.0869, 0.607, 0.8642], ["Si", 0.7693, 0.0557, 0.8288], ["O", 0.1678, 0.5229, 0.912], ["N", 0.8864, 0.8251, 0.6677], ["O", 0.6342, 0.6786, 0.6783], ["N", 0.3697, 0.9349, 0.6791], ["O", 0.0817, 0.9833, 0.8574], ["O", 0.4102, 0.1262, 0.7276], ["N", 0.0209, 0.3519, 0.6725], ["Si", 0.1288, 0.2984, 0.6903], ["O", 0.1555, 0.9489, 0.7079], ["O", 0.3304, 0.7033, 0.6268], ["O", 0.8268, 0.0342, 0.9154]]}, "structure_after_r2scan": {"lattice_angstrom": [[9.228, 5.328, 0.0], [-9.228, 5.328, 0.0], [0.0, 0.0, 46.473]], "sites_fractional": [["Si", 0.9983, 0.4962, 0.5891], ["Si", 0.1627, 0.8325, 0.5916], ["Si", 0.9985, 0.9978, 0.588], ["Si", 0.1626, 0.3315, 0.5876], ["Si", 0.3317, 0.6712, 0.592], ["Si", 0.3309, 0.1678, 0.5908], ["Si", 0.4925, 0.4936, 0.5909], ["Si", 0.6673, 0.8265, 0.5905], ["Si", 0.5091, 0.0019, 0.5914], ["Si", 0.666, 0.3347, 0.5885], ["Si", 0.8347, 0.6653, 0.5874], ["Si", 0.8318, 0.1643, 0.5887], ["C", 0.1644, 0.6665, 0.5772], ["C", 0.3361, 0.9999, 0.5793], ["C", 0.1658, 0.1656, 0.5758], ["C", 0.3312, 0.5021, 0.5773], ["C", 0.5022, 0.8327, 0.5775], ["C", 0.4974, 0.3316, 0.5763], ["C", 0.6624, 0.6597, 0.5767], ["C", 0.8303, 0.9964, 0.5762], ["C", 0.6668, 0.1678, 0.5759], ["C", 0.8335, 0.4982, 0.5756], ["C", 0.0008, 0.8335, 0.5745], ["C", 0.9971, 0.3308, 0.5746], ["Si", 0.1662, 0.6667, 0.5361], ["Si", 0.3341, 0.9999, 0.5367], ["Si", 0.1667, 0.1662, 0.5353], ["Si", 0.3333, 0.5012, 0.5361], ["Si", 0.5004, 0.8331, 0.5363], ["Si", 0.4992, 0.333, 0.5356], ["Si", 0.6651, 0.6649, 0.5358], ["Si", 0.8323, 0.999, 0.5355], ["Si", 0.6664, 0.1666, 0.5354], ["Si", 0.8337, 0.4996, 0.5352], ["Si", 0.0008, 0.8333, 0.5349], ["Si", 0.9992, 0.3328, 0.5348], ["C", 0.1667, 0.5, 0.5221], ["C", 0.3333, 0.8333, 0.5221], ["C", 0.1667, 1.0, 0.5221], ["C", 0.3333, 0.3333, 0.5221], ["C", 0.5, 0.6667, 0.5221], ["C", 0.5, 0.1667, 0.5221], ["C", 0.6667, 0.5, 0.5221], ["C", 0.8333, 0.8333, 0.5221], ["C", 0.6667, 1.0, 0.5221], ["C", 0.8333, 0.3333, 0.5221], ["C", 0.0, 0.6667, 0.5221], ["C", 0.0, 0.1667, 0.5221], ["Si", 0.1667, 0.5, 0.4813], ["Si", 0.3333, 0.8333, 0.4813], ["Si", 0.1667, 1.0, 0.4813], ["Si", 0.3333, 0.3333, 0.4813], ["Si", 0.5, 0.6667, 0.4813], ["Si", 0.5, 0.1667, 0.4813], ["Si", 0.6667, 0.5, 0.4813], ["Si", 0.8333, 0.8333, 0.4813], ["Si", 0.6667, 1.0, 0.4813], ["Si", 0.8333, 0.3333, 0.4813], ["Si", 0.0, 0.6667, 0.4813], ["Si", 0.0, 0.1667, 0.4813], ["C", 0.1667, 0.6667, 0.4678], ["C", 0.3333, 0.0, 0.4678], ["C", 0.1667, 0.1667, 0.4678], ["C", 0.3333, 0.5, 0.4678], ["C", 0.5, 0.8333, 0.4678], ["C", 0.5, 0.3333, 0.4678], ["C", 0.6667, 0.6667, 0.4678], ["C", 0.8333, 0.0, 0.4678], ["C", 0.6667, 0.1667, 0.4678], ["C", 0.8333, 0.5, 0.4678], ["C", 0.0, 0.8333, 0.4678], ["C", 0.0, 0.3333, 0.4678], ["Si", 0.1667, 0.6667, 0.4271], ["Si", 0.3333, 0.0, 0.4271], ["Si", 0.1667, 0.1667, 0.4271], ["Si", 0.3333, 0.5, 0.4271], ["Si", 0.5, 0.8333, 0.4271], ["Si", 0.5, 0.3333, 0.4271], ["Si", 0.6667, 0.6667, 0.4271], ["Si", 0.8333, 0.0, 0.4271], ["Si", 0.6667, 0.1667, 0.4271], ["Si", 0.8333, 0.5, 0.4271], ["Si", 0.0, 0.8333, 0.4271], ["Si", 0.0, 0.3333, 0.4271], ["C", 1.0, 0.5, 0.4137], ["C", 0.1667, 0.8333, 0.4137], ["C", 0.0, 0.0, 0.4137], ["C", 0.1667, 0.3333, 0.4137], ["C", 0.3333, 0.6667, 0.4137], ["C", 0.3333, 0.1667, 0.4137], ["C", 0.5, 0.5, 0.4137], ["C", 0.6667, 0.8333, 0.4137], ["C", 0.5, 1.0, 0.4137], ["C", 0.6667, 0.3333, 0.4137], ["C", 0.8333, 0.6667, 0.4137], ["C", 0.8333, 0.1667, 0.4137], ["Si", 1.0, 0.5, 0.373], ["Si", 0.1667, 0.8333, 0.373], ["Si", 0.0, 0.0, 0.373], ["Si", 0.1667, 0.3333, 0.373], ["Si", 0.3333, 0.6667, 0.373], ["Si", 0.3333, 0.1667, 0.373], ["Si", 0.5, 0.5, 0.373], ["Si", 0.6667, 0.8333, 0.373], ["Si", 0.5, 1.0, 0.373], ["Si", 0.6667, 0.3333, 0.373], ["Si", 0.8333, 0.6667, 0.373], ["Si", 0.8333, 0.1667, 0.373], ["C", 0.1667, 0.6667, 0.3594], ["C", 0.3333, 0.0, 0.3594], ["C", 0.1667, 0.1667, 0.3594], ["C", 0.3333, 0.5, 0.3594], ["C", 0.5, 0.8333, 0.3594], ["C", 0.5, 0.3333, 0.3594], ["C", 0.6667, 0.6667, 0.3594], ["C", 0.8333, 0.0, 0.3594], ["C", 0.6667, 0.1667, 0.3594], ["C", 0.8333, 0.5, 0.3594], ["C", 0.0, 0.8333, 0.3594], ["C", 0.0, 0.3333, 0.3594], ["H", 0.1667, 0.6667, 0.3364], ["H", 0.3333, 0.0, 0.3364], ["H", 0.1667, 0.1667, 0.3364], ["H", 0.3333, 0.5, 0.3364], ["H", 0.5, 0.8333, 0.3364], ["H", 0.5, 0.3333, 0.3364], ["H", 0.6667, 0.6667, 0.3364], ["H", 0.8333, 0.0, 0.3364], ["H", 0.6667, 0.1667, 0.3364], ["H", 0.8333, 0.5, 0.3364], ["H", 0.0, 0.8333, 0.3364], ["H", 0.0, 0.3333, 0.3364], ["Si", 0.0009, 0.5015, 0.0018], ["Si", 0.1686, 0.8343, 0.001], ["Si", 0.9954, 0.9969, 0.9989], ["Si", 0.1725, 0.3399, 0.0003], ["Si", 0.3295, 0.6658, 0.0016], ["Si", 0.3289, 0.165, 0.9957], ["Si", 0.5001, 0.5044, 0.0016], ["Si", 0.6676, 0.8297, 0.9997], ["Si", 0.4997, 0.0015, 0.9999], ["Si", 0.6715, 0.3373, 0.9992], ["Si", 0.8365, 0.6651, 0.0013], ["Si", 0.8428, 0.1679, 0.9985], ["C", 0.1656, 0.6681, 0.0148], ["C", 0.3345, 0.0043, 0.0135], ["C", 0.1654, 0.1662, 0.0114], ["C", 0.3352, 0.5026, 0.0154], ["C", 0.5014, 0.8341, 0.0125], ["C", 0.4985, 0.3321, 0.0108], ["C", 0.67, 0.6669, 0.0142], ["C", 0.8316, 0.9982, 0.0132], ["C", 0.6716, 0.1682, 0.0112], ["C", 0.8336, 0.4993, 0.0153], ["C", 0.0012, 0.8348, 0.0131], ["C", 0.0031, 0.3351, 0.0134], ["Si", 0.1662, 0.6668, 0.0548], ["Si", 0.3334, 0.0016, 0.0539], ["Si", 0.1668, 0.1662, 0.0532], ["Si", 0.3333, 0.5003, 0.0549], ["Si", 0.5005, 0.8335, 0.0538], ["Si", 0.499, 0.332, 0.0532], ["Si", 0.6674, 0.6668, 0.0545], ["Si", 0.8327, 0.9995, 0.0539], ["Si", 0.6681, 0.1671, 0.0533], ["Si", 0.8331, 0.4996, 0.0549], ["Si", 0.0002, 0.8338, 0.054], ["Si", 0.0004, 0.3334, 0.0541], ["C", 0.1667, 0.5, 0.0676], ["C", 0.3333, 0.8333, 0.0676], ["C", 0.1667, 1.0, 0.0676], ["C", 0.3333, 0.3333, 0.0676], ["C", 0.5, 0.6667, 0.0676], ["C", 0.5, 0.1667, 0.0676], ["C", 0.6667, 0.5, 0.0676], ["C", 0.8333, 0.8333, 0.0676], ["C", 0.6667, 1.0, 0.0676], ["C", 0.8333, 0.3333, 0.0676], ["C", 0.0, 0.6667, 0.0676], ["C", 0.0, 0.1667, 0.0676], ["Si", 0.1667, 0.5, 0.1084], ["Si", 0.3333, 0.8333, 0.1084], ["Si", 0.1667, 1.0, 0.1084], ["Si", 0.3333, 0.3333, 0.1084], ["Si", 0.5, 0.6667, 0.1084], ["Si", 0.5, 0.1667, 0.1084], ["Si", 0.6667, 0.5, 0.1084], ["Si", 0.8333, 0.8333, 0.1084], ["Si", 0.6667, 1.0, 0.1084], ["Si", 0.8333, 0.3333, 0.1084], ["Si", 0.0, 0.6667, 0.1084], ["Si", 0.0, 0.1667, 0.1084], ["C", 0.1667, 0.6667, 0.1219], ["C", 0.3333, 0.0, 0.1219], ["C", 0.1667, 0.1667, 0.1219], ["C", 0.3333, 0.5, 0.1219], ["C", 0.5, 0.8333, 0.1219], ["C", 0.5, 0.3333, 0.1219], ["C", 0.6667, 0.6667, 0.1219], ["C", 0.8333, 0.0, 0.1219], ["C", 0.6667, 0.1667, 0.1219], ["C", 0.8333, 0.5, 0.1219], ["C", 0.0, 0.8333, 0.1219], ["C", 0.0, 0.3333, 0.1219], ["Si", 0.1667, 0.6667, 0.1625], ["Si", 0.3333, 0.0, 0.1625], ["Si", 0.1667, 0.1667, 0.1625], ["Si", 0.3333, 0.5, 0.1625], ["Si", 0.5, 0.8333, 0.1625], ["Si", 0.5, 0.3333, 0.1625], ["Si", 0.6667, 0.6667, 0.1625], ["Si", 0.8333, 0.0, 0.1625], ["Si", 0.6667, 0.1667, 0.1625], ["Si", 0.8333, 0.5, 0.1625], ["Si", 0.0, 0.8333, 0.1625], ["Si", 0.0, 0.3333, 0.1625], ["C", 1.0, 0.5, 0.176], ["C", 0.1667, 0.8333, 0.176], ["C", 0.0, 0.0, 0.176], ["C", 0.1667, 0.3333, 0.176], ["C", 0.3333, 0.6667, 0.176], ["C", 0.3333, 0.1667, 0.176], ["C", 0.5, 0.5, 0.176], ["C", 0.6667, 0.8333, 0.176], ["C", 0.5, 1.0, 0.176], ["C", 0.6667, 0.3333, 0.176], ["C", 0.8333, 0.6667, 0.176], ["C", 0.8333, 0.1667, 0.176], ["Si", 1.0, 0.5, 0.2167], ["Si", 0.1667, 0.8333, 0.2167], ["Si", 0.0, 0.0, 0.2167], ["Si", 0.1667, 0.3333, 0.2167], ["Si", 0.3333, 0.6667, 0.2167], ["Si", 0.3333, 0.1667, 0.2167], ["Si", 0.5, 0.5, 0.2167], ["Si", 0.6667, 0.8333, 0.2167], ["Si", 0.5, 1.0, 0.2167], ["Si", 0.6667, 0.3333, 0.2167], ["Si", 0.8333, 0.6667, 0.2167], ["Si", 0.8333, 0.1667, 0.2167], ["C", 0.1667, 0.6667, 0.2303], ["C", 0.3333, 0.0, 0.2303], ["C", 0.1667, 0.1667, 0.2303], ["C", 0.3333, 0.5, 0.2303], ["C", 0.5, 0.8333, 0.2303], ["C", 0.5, 0.3333, 0.2303], ["C", 0.6667, 0.6667, 0.2303], ["C", 0.8333, 0.0, 0.2303], ["C", 0.6667, 0.1667, 0.2303], ["C", 0.8333, 0.5, 0.2303], ["C", 0.0, 0.8333, 0.2303], ["C", 0.0, 0.3333, 0.2303], ["H", 0.1667, 0.6667, 0.2533], ["H", 0.3333, 0.0, 0.2533], ["H", 0.1667, 0.1667, 0.2533], ["H", 0.3333, 0.5, 0.2533], ["H", 0.5, 0.8333, 0.2533], ["H", 0.5, 0.3333, 0.2533], ["H", 0.6667, 0.6667, 0.2533], ["H", 0.8333, 0.0, 0.2533], ["H", 0.6667, 0.1667, 0.2533], ["H", 0.8333, 0.5, 0.2533], ["H", 0.0, 0.8333, 0.2533], ["H", 0.0, 0.3333, 0.2533], ["N", 0.1419, 0.8349, 0.6288], ["Si", 0.7251, 0.8249, 0.6591], ["O", 0.3262, 0.9266, 0.9183], ["O", 0.1003, 0.1796, 0.926], ["O", 0.0048, 0.3281, 0.7684], ["O", 0.347, 0.745, 0.8824], ["O", 0.7924, 0.3815, 0.7834], ["O", 0.9945, 0.4681, 0.6246], ["O", 0.1688, 0.3668, 0.7209], ["O", 0.4784, 0.0025, 0.965], ["O", 0.5949, 0.9312, 0.8273], ["O", 0.463, 0.6608, 0.9245], ["O", 0.4764, 0.7961, 0.7782], ["Si", 0.2634, 0.2009, 0.9258], ["O", 0.8711, 0.9687, 0.8243], ["Si", 0.9433, 0.091, 0.9421], ["O", 0.2234, 0.769, 0.7896], ["O", 0.6762, 0.8099, 0.6255], ["Si", 0.3265, 0.1395, 0.7543], ["O", 0.2383, 0.5771, 0.7563], ["O", 0.3816, 0.3759, 0.9184], ["Ti", 0.2879, 0.5221, 0.9405], ["O", 0.5586, 0.5155, 0.871], ["O", 0.5497, 0.0148, 0.6265], ["Si", 0.1035, 0.4359, 0.743], ["Si", 0.3168, 0.7473, 0.7642], ["Si", 0.6552, 0.3387, 0.6577], ["O", 0.3186, 0.4018, 0.8133], ["O", 0.4661, 0.4696, 0.6263], ["O", 0.6003, 0.3384, 0.9019], ["O", 0.8166, 0.6355, 0.7173], ["Si", 0.5464, 0.4563, 0.9033], ["Si", 0.1359, 0.8519, 0.7841], ["O", 0.3207, 0.6654, 0.8222], ["Si", 0.3529, 0.5391, 0.8334], ["O", 0.7816, 0.4967, 0.6728], ["O", 0.798, 0.1484, 0.8031], ["Si", 0.0685, 0.0136, 0.72], ["O", 0.3409, 0.9711, 0.8641], ["Si", 0.984, 0.8324, 0.6372], ["N", 0.3148, 0.1355, 0.9562], ["Si", 0.2143, 0.5829, 0.8807], ["O", 0.8784, 0.1682, 0.9637], ["Si", 0.9516, 0.5003, 0.8428], ["O", 0.2685, 0.4842, 0.8637], ["O", 0.0395, 0.1085, 0.6961], ["Ti", 0.4288, 0.3174, 0.8105], ["Si", 0.2555, 0.0618, 0.8639], ["O", 0.3393, 0.1827, 0.8391], ["Si", 0.3139, 0.9439, 0.7114], ["N", 0.6277, 0.4659, 0.818], ["Si", 0.7465, 0.0851, 0.8945], ["O", 0.3066, 0.6538, 0.9671], ["O", 0.972, 0.986, 0.9638], ["Si", 0.7784, 0.6514, 0.6844], ["O", 0.5054, 0.3226, 0.668], ["O", 0.8055, 0.1051, 0.8617], ["O", 0.5731, 0.9879, 0.8936], ["O", 0.7807, 0.6311, 0.7725], ["Si", 0.3278, 0.9784, 0.9504], ["O", 0.9873, 0.5057, 0.9667], ["O", 0.8138, 0.7291, 0.8478], ["O", 0.2696, 0.324, 0.671], ["Si", 0.6911, 0.0838, 0.6481], ["Si", 0.9492, 0.8798, 0.8349], ["O", 0.1393, 0.3242, 0.6226], ["Si", 0.7767, 0.5158, 0.7967], ["O", 0.1011, 0.6457, 0.677], ["O", 0.1814, 0.1361, 0.7423], ["N", 0.841, 0.1747, 0.6261], ["O", 0.9829, 0.3934, 0.8231], ["O", 0.3246, 0.1882, 0.6259], ["Si", 0.895, 0.3146, 0.7937], ["O", 0.8654, 0.5109, 0.9183], ["O", 0.4956, 0.5288, 0.9669], ["Si", 0.9997, 0.3244, 0.6369], ["O", 0.7883, 0.2435, 0.9064], ["Si", 0.4003, 0.9103, 0.8894], ["O", 0.9165, 0.5893, 0.8188], ["O", 0.9917, 0.4688, 0.7243], ["O", 0.6693, 0.347, 0.6235], ["O", 0.9162, 0.8952, 0.7364], ["Ti", 0.2576, 0.7808, 0.6539], ["Si", 0.8494, 0.5098, 0.9526], ["O", 0.7011, 0.3653, 0.9643], ["O", 0.186, 0.8457, 0.966], ["O", 0.2638, 0.0159, 0.7789], ["O", 0.027, 0.8594, 0.8069], ["O", 0.6913, 0.2144, 0.6684], ["Si", 0.8841, 0.7332, 0.7462], ["O", 0.9926, 0.9781, 0.623], ["Si", 0.588, 0.6639, 0.9443], ["O", 0.3208, 0.8343, 0.7356], ["Ti", 0.9642, 0.4773, 0.687], ["O", 0.8103, 0.4167, 0.8636], ["O", 0.7076, 0.9648, 0.6682], ["O", 0.1967, 0.3633, 0.9658], ["Si", 0.6467, 0.6009, 0.8418], ["O", 0.8559, 0.6798, 0.622], ["O", 0.6709, 0.809, 0.964], ["O", 0.4339, 0.2835, 0.7722], ["Si", 0.3826, 0.3272, 0.6475], ["O", 0.8435, 0.6491, 0.9661], ["N", 0.5382, 0.6601, 0.8289], ["Si", 0.4919, 0.7757, 0.8128], ["O", 0.659, 0.5963, 0.9227], ["O", 0.0413, 0.7635, 0.756], ["Si", 0.7672, 0.3764, 0.897], ["O", 0.271, 0.1267, 0.896], ["O", 0.0851, 0.5907, 0.864], ["Si", 0.769, 0.0389, 0.8295], ["O", 0.1655, 0.5115, 0.9124], ["N", 0.8868, 0.816, 0.6678], ["O", 0.6347, 0.669, 0.678], ["N", 0.3655, 0.9144, 0.6793], ["O", 0.0806, 0.9631, 0.8578], ["O", 0.4039, 0.1035, 0.728], ["N", 0.0194, 0.3403, 0.673], ["Si", 0.1261, 0.283, 0.6902], ["O", 0.1499, 0.9291, 0.7079], ["O", 0.3303, 0.6968, 0.6266], ["O", 0.8249, 0.0233, 0.9159]]}, "definitions": "The barrier for holes is the channel's valence edge less the insulator's, and that for electrons is the insulator's conduction edge less the channel's. By our own rule, the glass's valence edge passes over one filled level for every 20 anions, which in oxides usually puts it 0.2 to 0.7 eV under the highest, and with nitrogen can put it further. Its conduction edge passes over up to as many empty levels that are spread over fewer than ten atoms.", "notes_on_the_results": {"known_limit": "Against 12 measured cases on GaN and SiC, ten of this method's conduction edges were within about 0.8 eV, as often high as low. MgO's was about 3 eV too low, and that of an oxide of Al and Ti 1.5 eV too high. So a change in the barrier for electrons between insulators was no better than predicting none. "}, "run_times": ["r²SCAN and HSE06 on the channel's crystal (8 atoms): 8 s on 16 vCPUs (Intel Xeon).", "melt, quench and vibrations of the glass with PET-MAD, 6 runs (116 atoms): 2,760 to 3,113 s each on 4 vCPUs (AMD EPYC).", "r²SCAN relaxation of the glass in the DFT code, 6 runs (116 atoms): 142 to 260 s each on 16 vCPUs (AMD EPYC).", "levels of the glass in the DFT code, once with HSE06 and twice with dielectric-dependent PBE0, 6 runs (116 atoms): 180 to 379 s each on 16 vCPUs (AMD EPYC, Intel Xeon).", "melt and quench of the insulator on the channel with PET-MAD, 10 runs (290 atoms): 681 to 2,404 s each on 16 vCPUs (AMD EPYC, Intel Xeon).", "r²SCAN relaxation of the stack in the DFT code, 10 runs (386 atoms): 150 to 489 s each on 16 vCPUs (AMD EPYC, Intel Xeon)."]}